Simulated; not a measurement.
{"formula": "Bi2Ge3Te6", "space_group": "R3m", "property": "vacancy", "of": {"defect": "Bi vacancy", "charge": 0}, "method": {"name": "r²SCAN+rVV10 supercell, relaxed in a fixed cell", "program": "dft", "known_error": "In 25 pure metals the vacancy's energy was 0.3 eV from the measured one on average and up to 1.1 eV off; no alloy or metallic compound was checked, and of magnetic compounds only two oxides, whose O vacancies were 0.3 and 0.9 eV too high."}, "notes": ["An element's sites are numbered in the order in which the structure lists them.", "The values leave out spin–orbit coupling.", "The remaining notes are on the crystal's structure and ground state.", "A real form can lie above another if it is made at high pressure or temperature. DFT can also misrank two forms, as r²SCAN puts rutile above anatase, and hcp Co above bcc."], "caution": "The crystal's structure or ground state is in some doubt; see the notes after the results.", "structure": {"cell": {"a": 4.242, "c": 64.66}, "sites": [["Bi", "3a", 0, 0, 0], ["Bi", "3a", 0, 0, 0.2679], ["Ge", "3a", 0, 0, 0.4504], ["Ge", "3a", 0, 0, 0.5398], ["Ge", "3a", 0, 0, 0.7281], ["Te", "3a", 0, 0, 0.0831], ["Te", "3a", 0, 0, 0.185], ["Te", "3a", 0, 0, 0.3615], ["Te", "3a", 0, 0, 0.6343], ["Te", "3a", 0, 0, 0.8051], ["Te", "3a", 0, 0, 0.9067]], "relaxed_in": "r²SCAN+rVV10", "starting_structure": "a calculated one from the Materials Project"}, "values": {"formation_energy_with_its_atom_put_in_its_element_eV": null, "element_as": null, "change_of_net_moment_muB": null}, "ground_state": {"method": "r²SCAN+rVV10", "program": "dft", "energy_above_hull_meV_per_atom": 58, "magnetic_order": "none"}, "notes_on_the_results": {"notes": ["Its energy isn't settled. It seems to shift the Fermi level of so small a supercell, which can make its energy far too high. In a supercell of 77 atoms that repeats every 11.2 Å, the calculation gave −0.21 eV for the vacancy on Bi1, against rhombohedral Bi (space group R-3m). A lone vacancy's energy in this crystal may be very different, so nothing here counts as a value. A learned potential (PET-OMat) gave DFT its first guess.", "The remaining notes are on the crystal's structure and ground state.", "Another structure of this formula, one built by analogy with a form of Ge₃As₂Te₆, in space group R-3m, lies 15 meV per atom below the crystal.", "The ground state's bands, in r²SCAN+rVV10, touch or overlap only slightly, and that functional can close a real gap."]}, "run_times": {"this_property": ["The learned potential PET-OMat, relaxations of a supercell with a vacancy (76 atoms, 2 defect positions): 47 s on 16 vCPUs (AMD EPYC).", "r²SCAN+rVV10 relaxation in a fixed cell, 3 runs (12 k-points): from 3.2 min (77 atoms, 6 steps) to 3.7 min (76 atoms, 6 steps) on 16 vCPUs (AMD EPYC), summing to 10 min.", "r²SCAN+rVV10 single point, 5 runs: from 64 s (11 atoms, 525 k-points) to 11 min (76 atoms, 75 k-points) on 16 vCPUs (AMD EPYC), summing to 24 min.", "r²SCAN+rVV10 single point (11 atoms, 84 k-points): 59 s on 4 vCPUs (AMD EPYC).", "Together these used 9.5 vCPU-hours.", "Its runs, timed or not, include those on the perfect crystal, but not any shared ones behind its element's energy."]}}